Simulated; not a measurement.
{"film": "amorphous In–Ga–Zn oxide (In:Ga:Zn = 5:1:3)", "defect": "one added H", "method": "Plane-wave PAW DFT in VASP 6.6.1, with the potentials In_d, Ga_d_GW, Zn, O and H, at 450 eV, in a periodic amorphous cell of about 72 metal atoms, made self-consistent at the one k-point (¼, ¼, ¼). Each run begins with a rough one in PBEsol, which in a charged cell gives a BRMIX warning, as it starts from neutral atoms. Every run is a single point at a structure that r²SCAN relaxed in our DFT code, in a cell that a learned potential had quenched. A defect's structure is a minimum from a search about one site. It needn't be the lowest there, nor its charge the stable one. The cell has one defect for about 100 O, and a uniform background cancels any charge. Its O are matched to the perfect film's by the least movement, which also names any vacant site, and a distance from the defect is from the nearest of that site and its H. r²SCAN and LAK are meta-GGAs, and HSE06 is a screened hybrid. A shift is a core electron's binding energy, as XPS sees it, less its element's mean in the perfect cell. An initial-state shift has no hole, and is that of the depth of r²SCAN's 1s level, for the metals too. A shift with the hole comes from the cost in total energy of taking an electron from one atom's O 1s, In 3d, Ga 2p or Zn 2p shell and out of the cell, while the valence electrons relax, without spin, and the atoms and the other core electrons are held. That cost less the 1s level's depth is set against its mean over eight O, or two atoms of that metal, drawn at random from the perfect cell, and the difference is added to the initial-state shift. A defect's cell is aligned with the perfect one on the levels of the half of the atoms that lie furthest from the defect. The atoms described are any hydroxyl's O, the nearest metal to any H on metal and, where electrons are trapped, the nearby metal or pair of metals whose spheres gain most s electrons in r²SCAN. Beside an H, those must also match the metals that hold the electrons in our DFT code. If that leaves no O or no metal, the most changed one is added, which is that within 4 Å whose 1s level the defect moves most, up or down. In, Ga and Zn count as bonded to O within 2.65, 2.35 and 2.5 Å, and to H within 2.45, 2.2 and 2.25, and H to O within 1.3.", "film's_making": "The film is modelled by 6 cubic, periodic and stoichiometric cells of 168 atoms, with no surface and no hydrogen of their own. A learned potential cooled each from a melt, at 10 K/ps from 1,900 to 700 K, at no pressure. 2 more of this film's cells were dropped for beginning to crystallise. r²SCAN relaxed the cells to zero pressure, though a cube keeps a shear stress of about 1 GPa, and aged them: it put a vacancy (neutral, and +2) or a proton at each O, or a hydride beside each metal atom, relaxed, undid that and relaxed again, and kept any form that was over 0.04 eV lower with no O–O or metal–metal bond. A wider search can still find lower ones. A sputtered or ALD film isn't made so, and its structure may differ.", "known_errors": "An initial-state shift can have the wrong sign beside a defect: in our first 450 or so defects, r²SCAN's hole added 0.4 to 1.0 eV at a hydroxyl, and took 0.3 to 1.0 eV from a metal with trapped electrons, 0.2 ± 0.1 from a hydride's metal and 0.1 ± 0.2 from an O beside a vacancy. Beside a charged defect that was alone, with no free carriers, the shifts would be roughly 0.2 eV higher for each positive charge and lower for each negative one, which can be 100% of them, and that isn't added. The few drawn atoms leave the zero of the shifts with a hole unsure by about 0.04 eV, or 8% of a shift of 0.5 eV. In five defects' cells, a cutoff of 600 eV or four k-points moved r²SCAN's shifts by at most 0.01 eV, or 2% of their mean size. Between gases, such shifts were within about 5% of those of PySCF with all electrons, though each metal had only two or three gases. No larger cell was tried, and no second code has repeated a film.", "lab_check": "Against hydroxyls' measured O 1s shifts in eight crystalline hydroxides and oxyhydroxides, r²SCAN's were 14% (0.16 eV) off on average, mostly too small, which passes our bar of 25%. LAK's and HSE06's were 12% off. In amorphous InGaZnO₄, ZnGa₂O₄ and ZnAl₂O₄, seven separations of O 1s from a metal's line, less the same in that metal's own oxide, were 92% (0.23 eV) off in r²SCAN, which misses that bar, though the sources themselves scatter by 0.1 to 0.3 eV. The shifts of metal–metal bonds in GaSe and InSe had the right sign and were 33% too small, but are too few for a test. No shift at a vacancy or a hydride was checked.", "series": "XPS shifts: added H atoms in amorphous In–Ga–Zn oxide (In:Ga:Zn = 5:1:3)", "cell": {"name": "cell 3, site 164", "atoms_with_no_defect": "In40 Ga8 Zn24 O96", "side_Å": 12.96, "film's_density_g/cm³": 6.31}, "charge": "−1", "hydrogen_is": "a hydroxyl", "atoms_within_4_Å_of_the_defect_or_described_below,_by_their_numbers_in_this_cell,_xyz_in_Å": "H 168: 0.00 0.00 0.00; O 90: 0.77 -0.34 -0.56; O 137: -1.23 0.24 1.10; Ga 42: 2.24 -0.40 0.61; Ga 44: -0.09 -0.22 2.44; O 98: 1.50 0.66 1.93; In 5: -0.23 -1.87 -1.72; O 72: -2.25 -1.25 -1.14; Zn 59: -2.88 -0.70 0.58; O 160: 0.30 -1.99 2.28; In 21: -2.12 0.86 -2.13; In 10: 0.99 2.27 -1.90; Zn 67: -2.03 2.00 1.32; O 164: -0.75 -0.35 -3.15; Zn 58: 1.56 2.67 1.34; O 84: -2.75 2.11 -0.51; O 76: -0.38 2.94 2.02; O 91: 2.77 -2.18 0.81; O 120: -0.71 -3.56 -0.34; O 151: 2.42 2.77 -0.44; Zn 51: -1.32 3.36 -1.22; O 123: 1.63 0.92 -3.35; O 78: 3.87 0.17 0.06; O 146: 1.53 -2.53 -2.61", "about_this_form": ["In r²SCAN this form's highest filled level lies over the conduction edge or within 0.3 eV of it, so in a larger cell the band may take its electrons.", "Its H is bonded as at charge +1, and metals nearby trap the two further electrons. Except in Ga-rich films with no In, such forms nearly always lie over their site's form at +1 in HSE06, even with the Fermi level at the conduction edge.", "The film doesn't go back once this defect is undone, so its changes include a lasting rearrangement."], "atoms": [{"line": "O 1s of atom 90", "is": "a hydroxyl's O", "neighbours_(and_how_many_O_each_metal_has)": "Ga at 1.89 Å (4 O), In at 2.16 Å (6 O); H at 1.010 Å", "from_the_defect_Å": 1.01, "in_the_perfect_film": "Ga at 1.83 Å (4 O), In at 2.20 Å (6 O), In at 2.24 Å (6 O)", "moved_from_there_Å": 1.0, "initial-state_shift_in_r²SCAN_eV": 1.0, "of_which_the_change_from_the_perfect_film_eV": 1.05, "shift_with_the_hole_eV": {"r²SCAN": 1.61, "LAK": 1.75, "HSE06": 1.61}}, {"line": "In 3d of atom 10", "is": "a metal with a share of the trapped electrons", "neighbours": "O at 2.08, 2.10 and 2.20 Å; nearest metal Zn at 2.64 Å", "from_the_defect_Å": 3.13, "in_the_perfect_film": "O at 2.03, 2.04, 2.14, 2.15 and 2.51 Å; nearest metal Ga at 3.03 Å", "moved_from_there_Å": 0.74, "s_electrons_gained_in_r²SCAN": 0.14, "initial-state_shift_in_r²SCAN_eV": 0.01, "of_which_the_change_from_the_perfect_film_eV": 0.09, "shift_with_the_hole_eV": {"r²SCAN": -0.68, "LAK": -0.73, "HSE06": -0.77}}, {"line": "Zn 2p of atom 51", "is": "a metal with a share of the trapped electrons", "neighbours": "O at 1.89, 2.01 and 2.03 Å; nearest metal In at 2.64 Å", "from_the_defect_Å": 3.81, "in_the_perfect_film": "O at 1.86, 1.94, 1.97 and 2.07 Å; nearest metal Zn at 2.69 Å", "moved_from_there_Å": 0.49, "s_electrons_gained_in_r²SCAN": 0.05, "initial-state_shift_in_r²SCAN_eV": 0.66, "of_which_the_change_from_the_perfect_film_eV": 0.5, "shift_with_the_hole_eV": {"r²SCAN": -0.08, "LAK": -0.17, "HSE06": -0.16}}], "other_atoms_within_4_Å": {"columns": "the atom (and its neighbours), its distance from the defect in Å, its initial-state shift in r²SCAN, and the change in that from the perfect film, in eV", "rows": ["O 137 (GaZn2) 1.67 -0.17 0.11", "Ga 42 (4 O) 2.36 0.28 0.56", "Ga 44 (4 O) 2.45 -0.21 0.22", "O 98 (Ga2Zn) 2.53 0.13 0.25", "In 5 (6 O) 2.55 -0.13 -0.06", "O 72 (In3Zn) 2.81 -0.24 -0.16", "Zn 59 (4 O) 3.02 -0.22 -0.11", "O 160 (In2Ga) 3.04 0.06 0.18", "In 21 (5 O) 3.12 0.22 0.06", "Zn 67 (4 O) 3.14 -0.02 -0.01", "O 164 (In3Ga) 3.25 -0.13 0.18", "Zn 58 (4 O) 3.37 0.34 0.30", "O 84 (In2Zn2) 3.51 0.08 -0.11", "O 76 (InZn3) 3.59 0.54 0.01", "O 91 (In2GaZn) 3.62 0.15 0.18", "O 120 (In4) 3.64 0.34 0.10", "O 151 (InGaZn) 3.71 -0.27 -0.12", "O 123 (In2Ga) 3.84 -0.33 -0.04", "O 78 (In2Ga) 3.87 -0.17 0.18", "O 146 (In2Zn2) 3.95 0.23 0.42"]}, "initial-state_shifts_in_r²SCAN_of_the_cell's_95_O_other_than_a_hydroxyl's": {"mean_change_from_the_perfect_film_of_the_13_within_4_Å_eV": 0.09, "greatest_eV": {"here": 0.75, "at_the_same_sites_in_the_perfect_film": 0.79}, "number_over_+0.8_eV": {"here": 0, "at_the_same_sites_in_the_perfect_film": 0}}, "rough_addition_to_the_shifts_beside_the_defect_if_it_were_alone,_with_no_background_or_free_carriers,_as_a_point_charge_in_the_film's_calculated_static_permittivity_eV": -0.18, "mean_seconds_for_one_hole_on_16_vCPUs,_with_the_last_two_starting_from_r²SCAN's_orbitals": {"the start in PBEsol": 268, "r²SCAN": 463, "LAK": 537, "HSE06": 2583}, "run_times": ["r²SCAN ground state, with core levels and field gradients, in VASP, 2 runs (168 to 169 atoms): 543 to 668 s each on 16 vCPUs (AMD EPYC, Intel Xeon).", "single points with a core hole in r²SCAN, then LAK, then HSE06, in VASP, 3 runs (169 atoms): 3,782 to 3,945 s each on 16 vCPUs (AMD EPYC).", "LAK ground state, with core levels and field gradients, in VASP (169 atoms): 891 s on 16 vCPUs (AMD EPYC).", "HSE06 ground state, with core levels and field gradients, in VASP (169 atoms): 2,884 s on 16 vCPUs (Intel Xeon)."]}